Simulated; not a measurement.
{"formula": "MnFeB2", "space_group": "Amm2", "property": "surface energy and work function", "of": {"face": "(1 0 0)", "terminations": ["MnB, with FeB at 1.46 Å beneath it as cut", "FeB, with MnB at 1.46 Å beneath it as cut"]}, "method": {"name": "r²SCAN on a slab", "program": "dft", "known_error": "In our r²SCAN tests on four faces of Fe and Ni, work functions were 0.25 to 1.0 eV too low, and Fe's mean surface energy matched measurement; other magnets' are untested."}, "notes": ["The slab was started in the crystal's magnetic order, and no other was tried at the face.", "The surface stress is rough: in our test on one face of a metal, it went from 0.8 to 1.9 N/m with the mesh and the thickness.", "The moments are sizes, for each element's outermost atoms, however deep those lie. Each is within a sphere whose radius is about 0.4 of its atom's shortest bond, so a change in that bond at the face changes the value by that alone.", "The cut breaks 26.5 Mn–Fe (2.61 to 2.69 Å), 17.6 Fe–B (2.17 Å), 17.6 Mn–B (2.18 Å), 8.8 B–B (1.78 Å), 8.8 Fe–Fe (2.93 Å) and 8.8 Mn–Mn (2.93 Å) bonds per nm², for the two new faces together.", "The slab's two sides differ, so its energy and stress are their means, and any pair of numbers is in the order of the terminations.", "The slab is bare and stoichiometric. A learned potential (PET-OMat) chose its cut and starting positions, from which r²SCAN relaxed it, with its middle held. A reconstruction may have been missed, and no other thickness was tried.", "The remaining notes are on the crystal's structure and ground state.", "r²SCAN can give a metal moments that are too large, or that the real one lacks, and can choose the wrong order."], "structure": {"cell": {"a": 2.928, "b": 2.962, "c": 7.656}, "sites": [["Mn", "2a", 0, 0, 0], ["Fe", "2b", 0.5, 0, 0.295], ["B", "2a", 0, 0, 0.7144], ["B", "2b", 0.5, 0, 0.5823]], "relaxed_in": "r²SCAN", "starting_structure": "a calculated one, made by putting other elements into a structure from the Materials Project or the Crystallography Open Database and relaxing it with the learned potential PET-OMat", "slab": {"atoms": 16, "thickness_A": 11.7, "surface_cell": {"a": 2.96, "b": 4.1, "gamma": 111.2}}}, "values": {"mean_surface_energy_J_per_m2": 3.04, "work_function_eV": [4.56, 4.72], "mean_tensile_surface_stress_averaged_over_directions_N_per_m": 3.6, "outer_atoms_move_out_from_slab_middle_A": [{"Mn": 0.01, "B": -0.05}, {"Fe": -0.1, "B": -0.03}], "moment_within_spheres_of_topmost_atoms_μB": [{"Mn": 3.01, "Fe": 1.95}, {"Mn": 2.3, "Fe": 2.28}], "their_moment_within_spheres_in_the_crystal_μB": [{"Mn": 2.47, "Fe": 2.06}, {"Mn": 2.47, "Fe": 2.06}]}, "ground_state": {"method": "r²SCAN", "program": "dft", "energy_above_hull_meV_per_atom": 0, "magnetic_order": "ferromagnetic"}, "run_times": {"this_property": ["The learned potential PET-OMat, first guess at the structure, which DFT may not use (4 atoms): 12 s on 4 vCPUs (Intel Xeon).", "The learned potential PET-OMat, screening and relaxations of candidate slabs, 3 runs (at most 96 atoms): from 23 s (1 face) to 77 s (12 faces) on 16 vCPUs, summing to 2.2 min.", "r²SCAN relaxation in a fixed cell, 2 runs (spin-polarised, cell with vacuum): 55 s (16 atoms, 169 k-points, 4 steps) and 82 s (24 atoms, 81 k-points, 5 steps) on 16 vCPUs.", "r²SCAN single point, 3 runs (spin-polarised): from 19 s (4 atoms, 8,303 k-points) to 2.0 min (24 atoms, 182 k-points, cell with vacuum) on 16 vCPUs, summing to 3.5 min.", "r²SCAN single point (4 atoms, 6,006 k-points, spin-polarised): 50 s on 16 vCPUs (Intel Xeon).", "r²SCAN single point, 2 runs (spin-polarised): 60 s (4 atoms, 6,137 k-points) and 95 s (12 atoms, 361 k-points, cell with vacuum) on 4 vCPUs (Intel Xeon).", "r²SCAN relaxation in a fixed cell (12 atoms, 169 k-points, spin-polarised, cell with vacuum, 7 steps): 20 s on 16 vCPUs (AMD EPYC).", "Together these used 2.6 vCPU-hours.", "These runs were for 3 cuts of its faces together."]}}